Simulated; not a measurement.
{"formula": "Cs6CaF8", "space_group": "R-3", "property": "spin–orbit splittings at the band edges", "method": {"name": "r²SCAN with spin–orbit coupling", "program": "dft", "known_error": "In our tests on 11 semiconductors with no atom heavier than tellurium, r²SCAN's split-off energies were typically 5% under the measured ones (in Carrier and Wei, arXiv:cond-mat/0403409), while its gaps are usually too narrow, and its spin splittings have had only one test against measurement (Sakano et al., arXiv:1205.3005)."}, "notes": ["The bands, and so the gap, were made self-consistent with spin–orbit coupling, with no atom moved.", "The crystal has an inversion, which with time reversal keeps every level twofold, so no band's spins are split.", "Coordinates of k are in the reciprocal axes of the conventional cell.", "The remaining notes are on the crystal's structure and ground state.", "The gap of a halide in r²SCAN is typically 25 to 35% too narrow, by our tests."], "values": {"r²SCAN_gap_without_the_coupling_eV": 6.18, "r²SCAN_gap_with_the_coupling_eV": 6.18, "valence_top_at": "zone-boundary point k = (0, 0, 1.5)", "conduction_bottom_at": "Γ", "valence_spin_splitting_meV": 0, "valence_spin_splitting_coefficient_α_eV_Å": 0, "conduction_spin_splitting_meV": 0, "conduction_spin_splitting_coefficient_α_eV_Å": 0}, "structure": {"cell": {"a": 8.475, "c": 17.484}, "sites": [["Cs", "18f", 0.0229, 0.4089, 0.9123], ["Ca", "3a", 0, 0, 0], ["F", "6c", 0, 0, 0.3424], ["F", "18f", 0.0104, 0.2269, 0.074]], "relaxed_in": "r²SCAN", "starting_structure": "a calculated one from the Alexandria database"}, "ground_state": {"method": "r²SCAN", "program": "dft", "energy_above_hull_meV_per_atom": 53, "magnetic_order": "none"}, "notes_on_the_results": {"notes": ["Without the coupling, neither edge is a threefold level that lies clear of the other bands, so no split-off energy is given."]}, "run_times": {"this_property": ["r²SCAN+SOC single point with band energies (15 atoms, 3×3×3 k-mesh, with a search for the band edges over many further k-points): 14 s on 16 vCPUs (Intel Xeon)."]}}